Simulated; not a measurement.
{"formula": "SrZn2GaSi", "space_group": "I4mm", "property": "relaxed structure and formation energy", "method": {"name": "r²SCAN", "program": "dft", "known_error": "On alloys and other crystals with few anions or none in our tests, it missed measured formation enthalpies by 0.05 eV per atom and volumes by 1.5% on average. Its competing phases and elements may have used one too. Put on one zero, their energies agreed within 0.13 meV per atom in nine of ten, but about one magnetic run in fifty ended in another state."}, "notes": ["A learned potential took the relaxation's first steps, and DFT finished it. No distortion of lower symmetry was looked for, except any that an order of spins or orbitals brings, so the crystal may be unstable against one.", "The hull is built from a list of measured and predicted phases of these elements, in the same method. Most of those were relaxed by a learned potential and then loosely by DFT, which in a few left the potential's cell as it was.", "The states at the Fermi level are averaged over about 0.1 eV.", "The formation energy is relative to fcc Sr (ferromagnetic in r²SCAN, unlike the real metal; the moments lower that metal by about 8 meV per Sr atom), hcp Zn, α-Ga and diamond Si.", "Our list of phases has no other structure of this formula, so none was compared."], "structure": {"cell": {"a": 4.261, "c": 10.706}, "sites": [["Sr", "2a", 0, 0, 0], ["Zn", "4b", 0, 0.5, 0.2476], ["Ga", "2a", 0, 0, 0.3833], ["Si", "2a", 0, 0, 0.6157]], "relaxed_in": "r²SCAN", "before_relaxation": {"source": "a calculated one from the Open Quantum Materials Database", "space_group": "I4mm", "cell": {"a": 4.291, "c": 10.791}, "sites": [["Sr", "2a", 0, 0, 0], ["Zn", "4b", 0, 0.5, 0.2468], ["Ga", "2a", 0, 0, 0.3836], ["Si", "2a", 0, 0, 0.6152]]}}, "values": {"formation_energy_eV_per_atom": -0.403, "energy_above_hull_meV_per_atom": 0, "cohesive_energy_eV_per_atom": 2.85, "band_gap_eV": 0.0, "states_at_fermi_level_per_eV_per_atom": 0.23, "unenhanced_sommerfeld_coefficient_mJ_per_K2_per_mol_of_atoms": 0.55, "density_g_per_cm3": 5.4, "volume_Å3_per_atom": 19.44, "magnetic_order": "none", "dimensions_of_bonding": 3, "is_polar": true, "nearest_neighbours_Å": {"Ga–Si": 2.49, "Zn–Si": 2.56, "Sr–Si": 3.26}, "neighbours": {"Sr": "4 Si at 3.26 Å, 4 Ga at 3.26 Å and 8 Zn (4 at 3.40 and 4 at 3.44 Å)", "Zn": "2 Si at 2.56 Å, 2 Ga at 2.58 Å, 4 Zn at 3.01 Å and 4 Sr (2 at 3.40 and 2 at 3.44 Å)", "Ga": "1 Si at 2.49 Å, 4 Zn at 2.58 Å and 4 Sr at 3.26 Å", "Si": "1 Ga at 2.49 Å, 4 Zn at 2.56 Å and 4 Sr at 3.26 Å"}, "lowest_mixture_of_other_formulas": [{"formula": "SrZn2Si2", "space_group": "I4/mmm", "share_of_atoms": 0.403, "formation_energy_eV_per_atom": -0.361, "structure_is_by_analogy": true}, {"formula": "Sr4Zn51", "space_group": "R-3", "share_of_atoms": 0.245, "formation_energy_eV_per_atom": -0.219, "structure_is_from": "the Materials Project"}, {"formula": "Sr2Ga3Si", "space_group": "Fmmm", "share_of_atoms": 0.234, "formation_energy_eV_per_atom": -0.607, "structure_is_from": "OQMD"}, {"formula": "Sr2ZnGa7", "space_group": "P-4m2", "share_of_atoms": 0.119, "formation_energy_eV_per_atom": -0.468, "structure_is_from": "Alexandria"}], "energy_above_that_mixture_meV_per_atom": -6}, "notes_on_the_results": {"notes": ["The relaxed crystal is itself among the listed phases, one from OQMD.", "No lower state came from starting with parallel spins."]}, "run_times": {"relaxation_and_ground_state": ["The learned potential PET-MAD, first guess at the structure, which DFT may not use (5 atoms): 9 s on 4 vCPUs (Intel Xeon).", "r²SCAN single point, 5 runs (5 atoms): from 8 s (400 k-points, light settings) to 12 s (400 k-points, spin-polarised, light settings) on 4 vCPUs (AMD EPYC), summing to 52 s.", "r²SCAN relaxation, 2 runs (5 atoms, 6 steps): 14 s (400 k-points) and 20 s (864 k-points) on 4 vCPUs (AMD EPYC).", "r²SCAN single point with band energies (5 atoms, 512 k-points, bands at 187 k-points): 23 s on 4 vCPUs (AMD EPYC).", "Together these used 7.9 vCPU-minutes."]}}